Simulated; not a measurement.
{"formula": "RaY2PdO5", "space_group": "P4/mbm", "property": "refractive index and optical absorption", "method": {"name": "r²SCAN by independent particles, moved to HSE06's gap, without excitons, local fields, phonons or spin–orbit coupling", "program": "dft", "known_error": "In our tests on 54 crystals with direct gaps over 1.2 eV, it missed the refractive index measured below the gap by 3% on average, while Abbe numbers were about a quarter too high, and absorption near the edge was often only half the measured."}, "notes": ["If this gap lies between the filled and the empty d levels of Pd, excitations within that shell can absorb light far below it.", "The onsets share the error of HSE06's gap. We have no test on such crystals, and in our tests on nine compounds of Pd, Pt or Ir without moments, none an oxide, fluoride or chloride, HSE06 missed the measured gap by 0.3 eV on average, either way.", "Coordinates of k are in the reciprocal axes of the conventional cell.", "The remaining notes are on the crystal's structure and ground state.", "Nearly all the compounds of Ra from which the hull is built are copies of like elements' compounds, so a missing competing phase is likelier than usual.", "In our tests on compounds of Rh, Ir, Pd, Pt or Au with oxygen or a halogen, the gap in r²SCAN was typically 30 to 50% narrower than HSE06's, which may itself be too wide."], "structure": {"cell": {"a": 6.57, "c": 5.903}, "sites": [["Ra", "2a", 0, 0, 0], ["Y", "4h", 0.1738, 0.6738, 0.5], ["Pd", "2d", 0, 0.5, 0], ["O", "2b", 0, 0, 0.5], ["O", "8k", 0.3613, 0.8613, 0.2613]], "relaxed_in": "r²SCAN", "starting_structure": "a guess, made by putting other elements into another crystal's structure, with its cell estimated from like compounds, by learned potentials and a fit to DFT's volumes"}, "values": {"refractive_index_at_long_wavelengths": 2.15, "electronic_permittivity": 4.61, "refractive_index_at_589_nm": 2.2, "refractive_index_at_589_nm_by_polarisation": {"across c": 2.17, "along c": 2.28}, "birefringence_at_long_wavelengths": 0.09, "birefringence_at_589_nm": 0.111, "abbe_number": 29, "onset_of_direct_absorption_at_1_per_μm_eV": 3.98, "onset_above_band_gap_eV": 0.18, "onset_of_direct_absorption_at_10_per_μm_eV": 4.74, "direct_absorption_at_589_nm_per_μm": 0, "efficiency_of_an_ideal_solar_cell_0.5_μm_thick_by_direct_absorption_percent": 0.0}, "ground_state": {"method": "r²SCAN", "program": "dft", "energy_above_hull_meV_per_atom": 3, "magnetic_order": "none"}, "notes_on_the_results": {"notes": ["Every transition is moved up by 1.42 eV, which makes the least direct gap 3.94 eV, as in HSE06. The band gap in HSE06 is 3.80 eV, and without phonons nothing is absorbed between the two.", "The transition across r²SCAN's least direct gap, at a point near k = (0.17, 0.17, 0.46), is forbidden or nearly so: its Kane energy 2|p|²/m is under 0.01 eV. The first transition at that point whose mean Kane energy is 1 eV or more lies 2.75 eV higher.", "The polarisations' onsets lie close together: their spread, from where one reaches 1 per μm to where all do, is 0.02 eV.", "Up to 11 eV, the mean ε₂, smoothed by 0.1 eV, has 6 peaks, of which the lowest in energy and the most prominent are 1.0 at 4.3 eV, 4.7 at 6.1 eV, 5.6 at 6.7 eV and 5.7 at 10.2 eV."]}, "run_times": {"this_property": ["HSE06 single point with band energies (18 atoms, 36 k-points, bands at 7 k-points): 20 s on 32 vCPUs (Intel Xeon).", "r²SCAN single point with independent-particle optics, 2 runs (18 atoms, 72 k-points): 41 s (1 k-point for the optics, 69 empty bands) and 7.5 min (95 empty bands, k·p interpolation between the k-points) on 4 vCPUs (Intel Xeon).", "Together these used 44 vCPU-minutes."]}}